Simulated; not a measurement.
{"formula": "Ti5Pt4Au", "space_group": "P4/mmm", "property": "Bader charges", "method": {"name": "r²SCAN, with Bader's analysis of the density", "program": "our DFT code", "known_error": "In our tests on over 100 crystals, our DFT code's and VASP's mean charges of an element differed by 0.01 e in the median, and by about 0.3 e at most, in perchlorates, where our DFT code's match a calculation with all the electrons."}, "notes": ["Sites are numbered by element in the order of the structure's list, and are given only where an element's atoms differ by 0.05 e or more.", "A Bader charge is not an oxidation state: in a salt it's usually smaller, and in an alloy it also counts how the atoms share the space.", "Our own script averages the atoms' charges, and gives any maximum of the density on a bond between two like atoms of a non-metal or metalloid to those atoms.", "Electrons between the atoms, as in an electride, count as an atom's unless the density has a maximum there.", "The values leave out spin–orbit coupling.", "The remaining notes are on the crystal's structure and ground state.", "r²SCAN can give a metal moments that are too large, or that the real one lacks, and can choose the wrong order."], "caution": "The crystal's structure or ground state is in some doubt; see the notes after the results.", "values": {"mean_charges_e": {"Ti": 1.39, "Pt": -1.43, "Au": -1.23}, "charges_of_unlike_sites_e": {"Ti1": 1.41, "Ti2": 1.41, "Ti3": 1.35}, "mean_basin_volumes_Å3": {"Ti": 10.0, "Pt": 21.1, "Au": 21.8}}, "structure": {"cell": {"a": 2.829, "c": 19.555}, "sites": [["Ti", "1a", 0, 0, 0], ["Ti", "2g", 0, 0, 0.1975], ["Ti", "2g", 0, 0, 0.3941], ["Pt", "2h", 0.5, 0.5, 0.0985], ["Pt", "2h", 0.5, 0.5, 0.2964], ["Au", "1d", 0.5, 0.5, 0.5]], "relaxed_in": "r²SCAN", "starting_structure": "a calculated one from the Alexandria database"}, "ground_state": {"method": "r²SCAN", "program": "our DFT code", "energy_above_hull_meV_per_atom": 27, "magnetic_order": "antiferromagnetic", "kind_of_order_is_decided_in_this_method": false}, "notes_on_the_results": {"notes": ["The remaining notes are on the crystal's structure and ground state.", "The magnetic order is undecided, since the lowest states are too close to rank with confidence."]}, "run_times": {"this_property": ["Our DFT code, r²SCAN single point with Bader charges (20 atoms, 338 k-points, spin-polarised): 87 s on 16 vCPUs (Intel Xeon)."]}}